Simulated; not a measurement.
{"material": "amorphous SiO₂/largely crystalline HfO₂ with an oxide layer of 75% Yb and 25% Sr", "family": "dipole layers between amorphous silica and largely crystalline hafnia", "design": {"dopant": "Yb", "codopant": "Sr", "share": 25}, "added_cations_1e14_per_cm2": {"Sr": 1.81, "Yb": 5.44}, "method": "Learned potentials made this structure. NEP89 quenched the two films, and PET-MAD relaxed them, and then, with every mass set to 25 u, melted the middle of the stack at 5000 K, held it at 3200 K for 4.5 ps, cooled it to 1400 K in 9 ps and then to 100 K, and relaxed it. r²SCAN in VASP at 420 eV (PAW, Γ point, dipole correction) then relaxed it for up to 12 steps, towards 0.12 eV/Å. Atoms tagged 0 stayed where the potentials put them, and those tagged 2 moved as one body. A threshold shift is the vacuum step of a blank, which is the same stack with a layer of HfO₂, less this stack's. The learned potential is poor for open 4f shells, so it melted Lu in place of Yb, and only the DFT relaxation tells the two apart. There Yb is trivalent, with its 4f electrons held in the core, so their levels are left out of the gap. Our DFT code has no PAW file of Eu, Gd or Yb with 4f in the core, so VASP calculated these cells. The undoped ones are our DFT code's.", "check_against_measurements": "This method missed its check: for six elements, differences between mean shifts were 0.32 V off, where 0.25 was allowed and predicting no change gives 0.44. That supports a large change's direction, and not its size. The other quantities are unchecked. Measured with Sr alone, in other stacks: the most negative of five caps of unknown dose (Kirsch et al., Applied Physics Letters, 2008), whose shifts were 0.25 to 0.6 V in size (Sivasubramani et al., VLSI Symposium 2007). No measured shift was compared for Yb.", "limits": "There is no silicon channel, gate metal or fixed charge, and the layer was put at the interface by hand. The potentials have no explicit long-range electrostatics. PET-MAD's energies favour large dipoles more than r²SCAN's do, so it probably exaggerates differences between layers. The slab's free faces can set its gap. The melt's height is fixed by an assumed volume for each oxide, which the added thickness mostly repeats.", "note": "This is one small glass. Its step scatters from glass to glass by 0.6 to 1.2 V, depending on the layer, so only the mean of many is a prediction. A state's shares are of its weight inside VASP's PAW spheres, and another division would give other shares.", "zero_of_the_shifts": "The blank only adds HfO₂ to HfO₂, which should shift nothing, yet its vacuum step lies 0.26 ± 0.05 V from that of the stack with no layer, for an unknown cause. So the zero of these shifts is unsure by about that much, and those from the blank were mostly more negative than the measured ones.", "threshold_shift_of_all_cells_V": {"mean": -0.468, "standard_error": 0.078, "cells": 127, "mean_from_the_stack_with_no_layer": -0.205}, "r2SCAN": {"vacuum_step_hafnia_less_silica_eV": -1.763, "slab_gap_eV": 4.448, "highest_filled_state_shares": {"O": 0.89, "Si": 0.0, "Hf": 0.0, "Yb": 0.1, "Sr": 0.0}, "lowest_empty_state_shares": {"O": 0.14, "Si": 0.0, "Hf": 0.85, "Yb": 0.0, "Sr": 0.0}, "threshold_shift_V": -0.622, "largest_force_left_eV_per_angstrom": 0.105, "dopants": {"Sr": {"effective_coordination_number": 4.27, "oxygen_bond_angstrom": 2.544, "share_of_its_oxygens_on_Si": 0.4, "share_of_its_oxygens_on_Hf": 0.5}, "Yb": {"effective_coordination_number": 4.19, "oxygen_bond_angstrom": 2.122, "share_of_its_oxygens_on_Si": 0.52, "share_of_its_oxygens_on_Hf": 0.48}}, "Si_O_Si_bridges": 41, "oxygens_on_one_Si": 14, "O_O_bonds": 0}, "structure_from_the_learned_potentials": {"cell_angstrom": [10.5, 10.5, 29.0], "elements": "O Si Si Si O O O Si O O O Si Si O Si O Si Si Si O Si O O Si O O O Si Si O O O O O Si O O Si O O Si O O O O Si O O Si O O O O Si O Si O O O Si Si O O Si O O O O O O O O Hf O O Hf O O O O Hf O O Hf Hf O Hf O O O Hf O Hf O O O O O Hf O Hf O O O Hf O O Hf O O Hf Hf O O Hf O O O O Hf Hf O O O O Hf O Hf O O Hf O O O Hf O O O Hf O Hf O O Hf O Yb O O Yb O O O Sr Yb Sr Yb O Yb Yb O O O O", "tags": "1110001111100100011011100101100111000101100000110010101100000111001000012121221112122112221111122121211122121111212222112211112222121122222211211111111111111111111", "positions_angstrom": [[2.297, 4.769, 11.268], [3.912, 4.51, 11.308], [6.405, 7.361, 9.05], [1.159, 3.825, 5.881], [6.919, 7.622, 5.896], [6.469, 1.469, 6.118], [10.368, 4.323, 9.944], [0.696, 4.896, 11.321], [8.166, 2.343, 13.527], [7.658, 9.793, 10.666], [7.729, 0.594, 15.537], [8.874, 3.632, 6.206], [10.361, 4.846, 8.382], [4.204, 3.399, 12.416], [3.841, 4.795, 5.685], [1.033, 4.197, 7.468], [7.846, 0.888, 6.795], [8.07, 0.7, 9.949], [4.357, 9.544, 9.964], [4.77, 3.497, 5.286], [6.483, 6.243, 11.689], [9.7, 0.886, 9.92], [1.283, 8.651, 12.741], [8.081, 8.376, 6.78], [1.217, 0.791, 8.118], [7.415, 5.14, 12.427], [1.856, 8.238, 7.298], [0.084, 7.557, 12.578], [0.431, 0.016, 9.32], [8.982, 2.022, 6.5], [10.392, 9.069, 8.75], [4.894, 5.801, 11.641], [5.416, 8.355, 9.789], [7.946, 10.062, 13.227], [2.26, 1.358, 7.015], [3.602, 4.779, 7.284], [3.718, 9.927, 8.508], [7.484, 0.947, 13.981], [2.317, 4.683, 5.092], [7.454, 1.962, 10.705], [1.837, 10.326, 16.493], [7.567, 8.204, 8.34], [1.594, 2.268, 5.866], [10.159, 4.002, 5.255], [4.715, 6.122, 5.363], [6.066, 3.047, 6.169], [6.719, 7.774, 12.321], [4.962, 0.399, 10.522], [0.318, 7.854, 7.774], [0.245, 6.421, 8.547], [1.322, 10.34, 10.636], [8.157, 9.908, 6.239], [2.827, 0.327, 12.758], [4.162, 3.597, 8.226], [10.385, 4.086, 12.462], [7.841, 8.968, 12.039], [7.372, 3.883, 5.644], [3.384, 2.216, 7.827], [7.768, 0.681, 8.381], [3.17, 9.232, 7.132], [5.41, 7.195, 6.373], [4.195, 3.963, 9.786], [6.998, 6.318, 10.132], [2.18, 9.688, 11.844], [5.585, 6.609, 7.888], [2.811, 0.039, 6.238], [3.317, 8.856, 11.027], [9.612, 7.793, 6.653], [8.996, 4.578, 7.529], [4.389, 8.449, 6.441], [5.712, 3.369, 7.741], [5.838, 0.904, 13.814], [4.184, 10.482, 23.479], [1.904, 3.495, 18.174], [5.656, 10.483, 22.094], [3.264, 10.47, 19.813], [2.891, 8.74, 23.851], [8.176, 6.981, 21.9], [7.035, 8.774, 20.256], [4.308, 7.262, 18.02], [0.55, 1.764, 18.434], [8.179, 3.482, 21.901], [9.818, 0.009, 18.162], [4.184, 3.482, 23.482], [6.768, 5.235, 22.386], [4.3, 8.704, 20.088], [0.555, 5.048, 18.314], [5.651, 6.984, 22.092], [0.085, 1.732, 23.902], [0.084, 8.734, 23.904], [5.716, 1.826, 18.478], [9.537, 5.379, 19.611], [8.449, 3.484, 19.76], [4.302, 1.738, 20.004], [1.533, 6.978, 18.2], [2.93, 10.483, 21.893], [5.332, 8.731, 23.907], [1.775, 8.71, 20.228], [9.436, 3.482, 23.482], [4.302, 5.364, 19.91], [1.517, 5.237, 22.38], [1.785, 1.697, 20.115], [7.073, 3.484, 18.306], [9.608, 1.737, 20.019], [1.521, 1.734, 22.379], [0.4, 6.986, 22.089], [7.102, 5.193, 20.258], [6.771, 1.732, 22.387], [4.663, 10.454, 18.233], [7.067, 1.711, 20.21], [5.753, 8.738, 18.628], [8.366, 7.069, 19.745], [5.656, 3.484, 22.095], [4.524, 3.529, 18.31], [1.52, 8.735, 22.377], [0.405, 10.484, 22.088], [0.082, 5.234, 23.905], [5.329, 5.234, 23.908], [9.589, 8.769, 20.15], [3.169, 3.536, 19.806], [9.434, 6.983, 23.482], [8.182, 10.476, 21.901], [5.258, 1.923, 16.528], [0.254, 5.325, 16.377], [9.842, 3.337, 18.142], [8.473, 0.055, 19.862], [2.928, 3.485, 21.898], [9.439, 10.48, 23.481], [8.142, 5.235, 23.855], [8.145, 1.735, 23.856], [0.429, 8.733, 18.612], [2.888, 5.239, 23.851], [10.352, 6.858, 14.021], [1.782, 5.216, 20.171], [6.769, 8.733, 22.385], [2.924, 6.992, 21.896], [0.403, 3.485, 22.089], [2.892, 1.736, 23.85], [4.181, 6.985, 23.48], [5.332, 1.732, 23.908], [3.074, 7.003, 19.724], [0.445, 6.476, 11.441], [8.142, 8.732, 23.858], [5.839, 5.159, 18.508], [1.254, 1.333, 16.454], [4.52, 1.371, 12.236], [9.269, 8.257, 12.001], [1.965, 10.253, 18.206], [8.443, 3.426, 11.727], [3.055, 6.222, 15.328], [7.208, 10.393, 18.249], [5.62, 5.252, 16.482], [9.22, 4.669, 14.622], [4.807, 7.035, 15.993], [3.677, 3.721, 15.987], [8.392, 9.507, 16.697], [9.298, 7.749, 17.869], [5.208, 0.077, 15.741], [1.212, 7.042, 15.667], [0.716, 9.108, 16.354], [6.858, 6.967, 18.421], [3.192, 9.912, 15.758], [6.198, 8.75, 16.425]]}, "structure_after_r2SCAN": {"cell_angstrom": [10.5, 10.5, 29.0], "elements": "O Si Si Si O O O Si O O O Si Si O Si O Si Si Si O Si O O Si O O O Si Si O O O O O Si O O Si O O Si O O O O Si O O Si O O O O Si O Si O O O Si Si O O Si O O O O O O O O Hf O O Hf O O O O Hf O O Hf Hf O Hf O O O Hf O Hf O O O O O Hf O Hf O O O Hf O O Hf O O Hf Hf O O Hf O O O O Hf Hf O O O O Hf O Hf O O Hf O O O Hf O O O Hf O Hf O O Hf O Yb O O Yb O O O Sr Yb Sr Yb O Yb Yb O O O O", "tags": "1110001111100100011011100101100111000101100000110010101100000111001000012121221112122112221111122121211122121111212222112211112222121122222211211111111111111111111", "positions_angstrom": [[2.333, 4.929, 11.195], [3.93, 4.598, 11.286], [6.411, 7.359, 9.046], [1.159, 3.825, 5.881], [6.919, 7.622, 5.896], [6.469, 1.469, 6.118], [10.377, 4.353, 9.96], [0.733, 4.989, 11.306], [8.307, 2.406, 13.406], [7.639, 9.869, 10.694], [7.735, 0.878, 15.502], [8.874, 3.632, 6.206], [10.361, 4.846, 8.382], [4.15, 3.52, 12.442], [3.841, 4.795, 5.685], [1.033, 4.197, 7.468], [7.846, 0.888, 6.795], [8.066, 0.75, 9.944], [4.385, 9.554, 9.95], [4.77, 3.497, 5.286], [6.55, 6.275, 11.682], [9.702, 0.903, 9.916], [1.355, 8.712, 12.756], [8.081, 8.376, 6.78], [1.217, 0.791, 8.118], [7.485, 5.174, 12.415], [1.856, 8.238, 7.298], [0.118, 7.666, 12.56], [0.429, 0.019, 9.318], [8.982, 2.022, 6.5], [10.392, 9.069, 8.75], [4.953, 5.857, 11.614], [5.438, 8.354, 9.799], [7.895, 10.117, 13.282], [2.26, 1.358, 7.015], [3.602, 4.779, 7.284], [3.718, 9.927, 8.508], [7.523, 1.094, 13.918], [2.317, 4.683, 5.092], [7.473, 2.044, 10.674], [1.787, 10.753, 16.484], [7.567, 8.204, 8.34], [1.594, 2.268, 5.866], [10.159, 4.002, 5.255], [4.715, 6.122, 5.363], [6.066, 3.047, 6.169], [6.804, 7.801, 12.318], [4.999, 0.414, 10.484], [0.318, 7.854, 7.774], [0.245, 6.421, 8.547], [1.334, 10.356, 10.628], [8.157, 9.908, 6.239], [2.913, 0.397, 12.694], [4.162, 3.597, 8.226], [10.483, 4.16, 12.47], [7.868, 9.05, 12.057], [7.372, 3.883, 5.644], [3.384, 2.216, 7.827], [7.768, 0.681, 8.381], [3.17, 9.232, 7.132], [5.41, 7.195, 6.373], [4.212, 3.95, 9.799], [7.043, 6.325, 10.119], [2.233, 9.742, 11.824], [5.585, 6.609, 7.888], [2.811, 0.039, 6.238], [3.344, 8.874, 11.016], [9.612, 7.793, 6.653], [8.996, 4.578, 7.529], [4.389, 8.449, 6.441], [5.712, 3.369, 7.741], [5.875, 1.137, 13.765], [4.166, 10.903, 23.443], [1.864, 3.895, 18.184], [5.638, 10.904, 22.058], [3.242, 10.903, 19.788], [2.873, 9.161, 23.815], [8.158, 7.402, 21.863], [7.008, 9.197, 20.236], [4.272, 7.69, 18.01], [0.509, 2.183, 18.435], [8.161, 3.903, 21.864], [9.798, 0.405, 18.17], [4.166, 3.904, 23.445], [6.75, 5.656, 22.349], [4.263, 9.13, 20.067], [0.529, 5.455, 18.327], [5.633, 7.405, 22.055], [0.067, 2.153, 23.866], [0.066, 9.155, 23.868], [5.686, 2.265, 18.478], [9.496, 5.801, 19.603], [8.422, 3.911, 19.74], [4.265, 2.171, 19.985], [1.502, 7.389, 18.195], [2.912, 10.905, 21.857], [5.314, 9.152, 23.871], [1.749, 9.136, 20.205], [9.418, 3.903, 23.446], [4.265, 5.792, 19.881], [1.499, 5.658, 22.344], [1.752, 2.097, 20.1], [7.043, 3.909, 18.302], [9.569, 2.156, 19.993], [1.503, 2.156, 22.342], [0.382, 7.407, 22.053], [7.068, 5.609, 20.239], [6.753, 2.154, 22.351], [4.653, 10.891, 18.237], [7.036, 2.123, 20.18], [5.718, 9.159, 18.627], [8.341, 7.488, 19.724], [5.638, 3.905, 22.058], [4.503, 3.953, 18.297], [1.502, 9.156, 22.341], [0.387, 10.906, 22.052], [0.064, 5.655, 23.868], [5.311, 5.655, 23.871], [9.561, 9.18, 20.13], [3.142, 3.961, 19.782], [9.416, 7.404, 23.445], [8.164, 10.898, 21.865], [5.301, 2.345, 16.52], [0.271, 5.681, 16.394], [9.81, 3.762, 18.151], [8.447, 0.47, 19.838], [2.91, 3.906, 21.861], [9.42, 10.902, 23.444], [8.124, 5.656, 23.819], [8.127, 2.156, 23.82], [0.413, 9.148, 18.612], [2.87, 5.66, 23.814], [10.356, 6.995, 14.01], [1.756, 5.635, 20.157], [6.751, 9.154, 22.348], [2.906, 7.414, 21.859], [0.385, 3.906, 22.053], [2.874, 2.157, 23.814], [4.163, 7.406, 23.444], [5.314, 2.154, 23.871], [3.049, 7.431, 19.698], [0.416, 6.56, 11.427], [8.124, 9.154, 23.821], [5.811, 5.577, 18.507], [1.148, 1.74, 16.449], [4.567, 1.496, 12.145], [9.341, 8.44, 11.997], [1.94, 10.669, 18.189], [8.546, 3.504, 11.626], [3.026, 6.607, 15.365], [7.189, 10.779, 18.235], [5.6, 5.68, 16.491], [9.373, 4.746, 14.617], [4.786, 7.451, 15.989], [3.715, 4.138, 15.93], [8.367, 9.847, 16.716], [9.29, 8.129, 17.873], [5.211, 0.488, 15.755], [1.171, 7.41, 15.663], [0.699, 9.499, 16.346], [6.82, 7.388, 18.424], [3.166, 10.405, 15.756], [6.158, 9.15, 16.442]]}, "run_times": ["melt and quench of 2 cells with the learned potential PET-MAD, 64 runs (163 atoms): 2,283 to 5,986 s each on 4 vCPUs (AMD EPYC, Intel Xeon).", "r²SCAN relaxation in VASP, 127 runs (163 atoms): 1,312 to 5,011 s each on 16 vCPUs (AMD EPYC, Intel Xeon).", "HSE06 single point in VASP, 4 runs (163 atoms): 970 to 1,998 s each on 16 vCPUs (AMD EPYC)."]}